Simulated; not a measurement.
{"formula": "ThPt2Ge2", "space_group": "P4/nmm", "property": "electron–phonon coupling and superconductivity", "method": {"name": "An attempt at harmonic phonons and their coupling to the electrons by linear response in PBEsol, with spin–orbit coupling", "program": "dft", "known_error": "In our tests on 11 heavy superconductors it gave 0.4 to 3.4 times the measured transition temperatures, and typically 0.8 times."}, "notes": ["The second relaxation has no spin–orbit coupling.", "It's in PBEsol since we don't run r²SCAN's linear response with spin–orbit coupling."], "structure": {"origin_choice": 2, "cell": {"a": 4.38, "c": 9.932}, "sites": [["Th", "2c", 0.25, 0.25, 0.2457], ["Pt", "2a", 0.75, 0.25, 0], ["Pt", "2c", 0.25, 0.25, 0.6213], ["Ge", "2b", 0.75, 0.25, 0.5], ["Ge", "2c", 0.25, 0.25, 0.8684]], "relaxed_in": "r²SCAN", "starting_structure": "a calculated one from the Materials Project"}, "values": {"electron_phonon_coupling_lambda": null, "superconducting_temperature_K": null}, "ground_state": {"method": "r²SCAN", "program": "dft", "energy_above_hull_meV_per_atom": 0, "magnetic_order": "none"}, "notes_on_the_results": {"notes": ["No value is given. In PBEsol it has an imaginary harmonic phonon, of 4.8i meV at q = (0.5, 0, 0) in the reciprocal axes of the cell that is given. The crystal may distort, or be held by its atoms' own motion, or the functional may be wrong. A mode this small can also come from too few k-points. Over the two modes of that frequency, Pt has 64% of the atoms' mean square displacement and Ge 35%. That displacement is 100% in the plane of a and b. Of the mean square motion between Pt and its nearest neighbours (Ge), 3% is along the bonds and the rest across them. For the linear response, the crystal was first relaxed again in PBEsol, where its volume is 2.0% smaller."]}, "run_times": {"this_property": ["PBEsol single point, 2 runs (10 atoms): 11 s (64 k-points) and 19 s (486 k-points) on 4 vCPUs (Intel Xeon).", "PBEsol relaxation (10 atoms, 196 k-points, 6 steps): 28 s on 4 vCPUs (Intel Xeon).", "PBEsol+SOC DFPT electron–phonon coupling with its ground state, Boltzmann resistivity and Eliashberg equations, stopped early after an imaginary phonon (10 atoms, 216 k-points, 8-point q-mesh): 29 min on 60 vCPUs (Intel Xeon).", "Together these used 29 vCPU-hours."]}}